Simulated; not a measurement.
{"formula": "Ta2O5", "space_group": "C2/m", "property": "orbital make-up of the electronic states", "method": {"name": "r²SCAN+rVV10, with Löwdin's projections of the states", "program": "our DFT code", "known_error": "In our tests on 61 crystals, our DFT code and VASP agreed within 0.05 eV on a centre and 1 point on a share nine times in ten, but another choice of orbitals often changes a share by 10 to 60% of itself, and typically moves a centre by 0.1 eV, or by 0.3 for an early metal's d and 0.7 for a metal's p."}, "notes": ["Our DFT code projects the states on free atoms' orbitals, made orthogonal by Löwdin's method, and our own script averages over energy, so counts and shares are approximate.", "A shell's centre is the mean energy of the middle 80% of its filled states, over all its element's atoms, and its marks are the means around their 10% and 90% points. Its count includes its share of the bonds, so a formally empty shell has one too.", "What a shell has below the lowest energy that is counted, as in the 2s bands of N, O and F, is left out, so its count can be short.", "Energies are from the valence-band top, and states are counted down to −12 eV. A shell may have gaps between its marks, so its centre is a mean and needn't be a level. Weight in a distant band can pull a mark far out, and the centre too.", "The shares of the highest filled and the lowest empty state are means over any states that are degenerate with them. Those within 0.3 eV can differ, since a flatter band nearby can outweigh that state.", "The rest of the states lies in shells that aren't named, such as most elements' outer s, or in no orbital, as between the atoms. Most metals' empty p shells aren't projected on, so their neighbours' counts and shares take in part of that weight.", "These states are calculated without spin–orbit coupling, which would split Ta 5d.", "The remaining notes are on the crystal's structure and ground state.", "The gap in r²SCAN+rVV10 is typically 20 to 30% too narrow, by our tests."], "caution": "The crystal's structure or ground state is in some doubt; see the notes after the results.", "structure": {"cell": {"a": 38.951, "b": 3.83, "c": 3.868, "beta": 90.11}, "sites": [["Ta", "4i", 0.0487, 0, 0.0242], ["Ta", "4i", 0.2847, 0, 0.0279], ["Ta", "4i", 0.382, 0, 0.0299], ["O", "2a", 0, 0, 0], ["O", "4i", 0.0499, 0, 0.5059], ["O", "4i", 0.1049, 0, 0.9948], ["O", "4i", 0.2284, 0, 0.9971], ["O", "4i", 0.2834, 0, 0.51], ["O", "4i", 0.3333, 0, 0.0074], ["O", "4i", 0.3832, 0, 0.5119], ["O", "4i", 0.4383, 0, 0.0009]], "relaxed_in": "r²SCAN+rVV10", "starting_structure": "a calculated one from the Materials Project"}, "values": {"filled_shells": {"Ta 5d": {"electrons_per_atom": 2.3, "centre_eV": -4.13, "lower_mark_eV": -5.8, "upper_mark_eV": -2.0}, "O 2p": {"electrons_per_atom": 4.9, "centre_eV": -2.81, "lower_mark_eV": -5.4, "upper_mark_eV": -0.7}}, "shares_within_0.3_eV_of_the_valence_band_top_percent": {"O 2p": 98, "Ta 5d": 1, "the rest": 1}, "shares_within_0.3_eV_of_the_conduction_band_bottom_percent": {"Ta 5d": 94, "O 2p": 5, "the rest": 1}, "shares_of_the_highest_filled_state_percent": {"O 2p": 99, "Ta 5d": 1}, "shares_of_the_lowest_empty_state_percent": {"Ta 5d": 98, "O 2p": 2}}, "ground_state": {"method": "r²SCAN+rVV10", "program": "our DFT code", "energy_above_hull_meV_per_atom": 34, "magnetic_order": "none"}, "notes_on_the_results": {"notes": ["The remaining notes are on the crystal's structure and ground state.", "The crystal's relaxation began in space group C2 with 21 atoms in the primitive cell, and ended within 0.03 Å of the higher symmetry of space group C2/m.", "The crystal's strongest bonds, judged by their lengths, formed layers before its relaxation, and now form a three-dimensional network.", "The crystal lies 34 meV per atom above another structure of this formula, one built by analogy with a form of Nb₂O₅, in space group C2/c."]}, "run_times": {"this_property": ["Our DFT code, r²SCAN+rVV10 single point with density of states (21 atoms, 7×7×7 k-mesh, 3,150-point k-mesh for the density of states): 4.3 min on 16 vCPUs (AMD EPYC)."]}}